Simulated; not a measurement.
{"formula": "BiNbO4", "space_group": "I4_1/a", "property": "Bader charges", "method": {"name": "r²SCAN, with Bader's analysis of the density", "program": "our DFT code", "known_error": "In our tests on over 100 crystals, our DFT code's and VASP's mean charges of an element differed by 0.01 e in the median, and by about 0.3 e at most, in perchlorates, where our DFT code's match a calculation with all the electrons."}, "notes": ["A Bader charge is not an oxidation state: in a salt it's usually smaller, and in an alloy it also counts how the atoms share the space.", "Our own script averages the atoms' charges, and gives any maximum of the density on a bond between two like atoms of a non-metal or metalloid to those atoms.", "The values leave out spin–orbit coupling.", "The remaining notes are on the crystal's structure and ground state.", "With spin–orbit coupling a gap in r²SCAN is usually too narrow, so it needn't be nearer the real one than the gap without."], "caution": "The crystal's structure or ground state is in some doubt; see the notes after the results.", "structure": {"origin_choice": 2, "cell": {"a": 5.322, "c": 11.342}, "sites": [["Bi", "4a", 0, 0.25, 0.125], ["Nb", "4b", 0, 0.25, 0.625], ["O", "16f", 0.1703, 0.0058, 0.7129]], "relaxed_in": "r²SCAN", "starting_structure": "a calculated one from the Open Quantum Materials Database"}, "values": {"mean_charges_e": {"Bi": 2.11, "Nb": 2.76, "O": -1.22}, "mean_basin_volumes_Å3": {"Bi": 16.1, "Nb": 10.1, "O": 13.5}}, "ground_state": {"method": "r²SCAN", "program": "our DFT code", "energy_above_hull_meV_per_atom": 25, "magnetic_order": "none"}, "notes_on_the_results": {"notes": ["The remaining notes are on the crystal's structure and ground state.", "The crystal lies 25 meV per atom above another structure of this formula, a measured one (COD 1532718) in space group Pnna.", "Without spin–orbit coupling, a wide gap in r²SCAN of an oxide of Bi is typically within about 10% of the measured edge of absorption."]}, "run_times": {"this_property": ["Our DFT code, r²SCAN single point with Bader charges (12 atoms, 245 k-points): 10 s on 4 vCPUs (AMD EPYC)."]}}